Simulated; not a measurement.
{"material": "amorphous Dy₀.₇Ga₀.₃O₀.₉₁N₀.₃₉ on GaN", "family": "amorphous insulators on GaN and silicon carbide", "design": {"channel": "GaN", "host": "Dy", "guest": "Ga", "share": 0.3, "nitrogen": 0.3}, "what": "one periodic stack of amorphous Dy₀.₇Ga₀.₃O₀.₉₁N₀.₃₉ and GaN(0001), with two interfaces", "formula": "Dy35Ga135H18N142O51", "method": "Quenched from the melt with the learned potential PET-MAD, and partly relaxed in r²SCAN (our DFT code) with the channel's inner planes held. The barriers use this stack's line-up, HSE06 edges for the channel, and dielectric-dependent PBE0 edges for the vibrating glass. The channel is two mirrored halves, whose backs are capped with hydrogen and face each other across a gap.", "check_against_measurements": {"summary": "Barriers for holes were compared with 18 photoemission values from three groups, mostly of simple oxides on GaN. A change of insulator within one group's values was 0.63 eV off, against 1.03 eV for predicting no change, but among the metal oxides alone it was hardly better than predicting no change. Barriers for electrons failed the same check (1.6 eV off, no better than no change), and oxynitrides, the interface's own dipole and the other properties are unchecked.", "properties": {"barrier for holes": {"bar": "missed, with an error in a change of 0.63 eV, where 0.5 was allowed and predicting no change gives 1.03", "least_change_taken_as_resolved": "0.65 eV"}}, "failed": {"barrier for electrons": "an error in a change of 1.63 eV, against a bar of 0.50 and 1.60 for predicting no change"}}, "known_limit": "Against 12 measured cases on GaN and SiC, ten of this method's conduction edges were within about 0.8 eV, as often high as low. MgO's was about 3 eV too low, and that of an oxide of Al and Ti 1.5 eV too high. So a change in the barrier for electrons between insulators was no better than predicting none. Where our DFT code holds a lanthanide's 4f shell in the core, it uses pslibrary's PAW files with an added f projector. That projector was set by agreement with VASP, so a repeat in VASP isn't wholly independent.", "caveats": ["The learned potential treated Dy as Y. DFT has Dy with its 4f shell in the core, so the edges leave out any 4f levels.", "By our own rule, a cell is partly crystallised if its cations' strongest Bragg peak is over half a perfect crystal's. Glassy ones have 0.15 to 0.4 of it, and some lie between.", "The hybrid's gaps of these glasses can miss those of real films by about 2 eV either way. Silica's is 9.9 eV against a measured 8.9 (Afanas'ev and Stesmans, 2000), and MgO's barriers on GaN are 2.3 eV for holes and 0.1 for electrons, against a measured 1.2 and 2.8 (Supardan and colleagues, 2019)."], "quench_ps": 13.8, "partly_crystallised": false, "strongest_bragg_peak_of_the_cations": 0.226, "barriers_ev": {"electrons": 0.611, "holes": 0.099}, "r2scan_gap_at_one_k_point_ev": 1.541, "largest_force_left_ev_angstrom": 0.192, "structure_from_learned_potential": {"lattice_angstrom": [[9.567, 5.524, 0.0], [-9.567, 5.524, 0.0], [0.0, 0.0, 48.404]], "sites_fractional": [["Ga", 0.0139, 0.5075, 0.5782], ["Ga", 0.1682, 0.8453, 0.5798], ["Ga", 0.9954, 0.0005, 0.5807], ["Ga", 0.1675, 0.3294, 0.5831], ["Ga", 0.3351, 0.6665, 0.5821], ["Ga", 0.3365, 0.1706, 0.5691], ["Ga", 0.4993, 0.5043, 0.5792], ["Ga", 0.6731, 0.836, 0.5792], ["Ga", 0.4994, 0.9941, 0.5765], ["Ga", 0.6628, 0.3326, 0.58], ["Ga", 0.8305, 0.6607, 0.5819], ["Ga", 0.8319, 0.1789, 0.5823], ["N", 0.1767, 0.6809, 0.5665], ["N", 0.3358, 0.0027, 0.5646], ["N", 0.1643, 0.163, 0.5661], ["N", 0.3293, 0.4985, 0.5669], ["N", 0.5026, 0.8278, 0.5658], ["N", 0.5023, 0.3394, 0.5651], ["N", 0.6698, 0.6671, 0.5666], ["N", 0.8347, 0.0093, 0.5673], ["N", 0.6624, 0.1674, 0.5659], ["N", 0.8358, 0.4976, 0.5675], ["N", 0.9949, 0.8324, 0.5676], ["N", 0.006, 0.3357, 0.5667], ["Ga", 0.1691, 0.6687, 0.5262], ["Ga", 0.3333, 0.9975, 0.5242], ["Ga", 0.163, 0.1666, 0.5251], ["Ga", 0.3318, 0.4998, 0.5268], ["Ga", 0.4999, 0.8308, 0.5259], ["Ga", 0.5035, 0.3371, 0.5245], ["Ga", 0.6677, 0.6672, 0.5263], ["Ga", 0.8331, 0.0018, 0.5267], ["Ga", 0.6674, 0.1673, 0.526], ["Ga", 0.8341, 0.5002, 0.5266], ["Ga", 0.9986, 0.8328, 0.5267], ["Ga", 0.0007, 0.333, 0.5267], ["N", 0.0, 0.5, 0.5128], ["N", 0.1667, 0.8333, 0.5128], ["N", 0.0, 0.0, 0.5128], ["N", 0.1667, 0.3333, 0.5128], ["N", 0.3333, 0.6667, 0.5128], ["N", 0.3333, 0.1667, 0.5128], ["N", 0.5, 0.5, 0.5128], ["N", 0.6667, 0.8333, 0.5128], ["N", 0.5, 0.0, 0.5128], ["N", 0.6667, 0.3333, 0.5128], ["N", 0.8333, 0.6667, 0.5128], ["N", 0.8333, 0.1667, 0.5128], ["Ga", 0.0, 0.5, 0.4723], ["Ga", 0.1667, 0.8333, 0.4723], ["Ga", 0.0, 0.0, 0.4723], ["Ga", 0.1667, 0.3333, 0.4723], ["Ga", 0.3333, 0.6667, 0.4723], ["Ga", 0.3333, 0.1667, 0.4723], ["Ga", 0.5, 0.5, 0.4723], ["Ga", 0.6667, 0.8333, 0.4723], ["Ga", 0.5, 0.0, 0.4723], ["Ga", 0.6667, 0.3333, 0.4723], ["Ga", 0.8333, 0.6667, 0.4723], ["Ga", 0.8333, 0.1667, 0.4723], ["N", 0.1667, 0.6667, 0.4591], ["N", 0.3333, 1.0, 0.4591], ["N", 0.1667, 0.1667, 0.4591], ["N", 0.3333, 0.5, 0.4591], ["N", 0.5, 0.8333, 0.4591], ["N", 0.5, 0.3333, 0.4591], ["N", 0.6667, 0.6667, 0.4591], ["N", 0.8333, 1.0, 0.4591], ["N", 0.6667, 0.1667, 0.4591], ["N", 0.8333, 0.5, 0.4591], ["N", 0.0, 0.8333, 0.4591], ["N", 1.0, 0.3333, 0.4591], ["Ga", 0.1667, 0.6667, 0.4187], ["Ga", 0.3333, 1.0, 0.4187], ["Ga", 0.1667, 0.1667, 0.4187], ["Ga", 0.3333, 0.5, 0.4187], ["Ga", 0.5, 0.8333, 0.4187], ["Ga", 0.5, 0.3333, 0.4187], ["Ga", 0.6667, 0.6667, 0.4187], ["Ga", 0.8333, 1.0, 0.4187], ["Ga", 0.6667, 0.1667, 0.4187], ["Ga", 0.8333, 0.5, 0.4187], ["Ga", 0.0, 0.8333, 0.4187], ["Ga", 1.0, 0.3333, 0.4187], ["N", 0.0, 0.5, 0.4055], ["N", 0.1667, 0.8333, 0.4055], ["N", 0.0, 0.0, 0.4055], ["N", 0.1667, 0.3333, 0.4055], ["N", 0.3333, 0.6667, 0.4055], ["N", 0.3333, 0.1667, 0.4055], ["N", 0.5, 0.5, 0.4055], ["N", 0.6667, 0.8333, 0.4055], ["N", 0.5, 0.0, 0.4055], ["N", 0.6667, 0.3333, 0.4055], ["N", 0.8333, 0.6667, 0.4055], ["N", 0.8333, 0.1667, 0.4055], ["Ga", 0.0, 0.5, 0.365], ["Ga", 0.1667, 0.8333, 0.365], ["Ga", 0.0, 0.0, 0.365], ["Ga", 0.1667, 0.3333, 0.365], ["Ga", 0.3333, 0.6667, 0.365], ["Ga", 0.3333, 0.1667, 0.365], ["Ga", 0.5, 0.5, 0.365], ["Ga", 0.6667, 0.8333, 0.365], ["Ga", 0.5, 0.0, 0.365], ["Ga", 0.6667, 0.3333, 0.365], ["Ga", 0.8333, 0.6667, 0.365], ["Ga", 0.8333, 0.1667, 0.365], ["N", 0.1667, 0.6667, 0.3518], ["N", 0.3333, 1.0, 0.3518], ["N", 0.1667, 0.1667, 0.3518], ["N", 0.3333, 0.5, 0.3518], ["N", 0.5, 0.8333, 0.3518], ["N", 0.5, 0.3333, 0.3518], ["N", 0.6667, 0.6667, 0.3518], ["N", 0.8333, 1.0, 0.3518], ["N", 0.6667, 0.1667, 0.3518], ["N", 0.8333, 0.5, 0.3518], ["N", 0.0, 0.8333, 0.3518], ["N", 1.0, 0.3333, 0.3518], ["H", 0.3333, 1.0, 0.3307], ["H", 0.1667, 0.1667, 0.3307], ["H", 0.3333, 0.5, 0.3307], ["H", 0.5, 0.8333, 0.3307], ["H", 0.6667, 0.6667, 0.3307], ["H", 0.6667, 0.1667, 0.3307], ["H", 0.8333, 0.5, 0.3307], ["H", 0.0, 0.8333, 0.3307], ["H", 1.0, 0.3333, 0.3307], ["Ga", 1.0, 0.4942, 0.0024], ["Ga", 0.1692, 0.8334, 0.9995], ["Ga", 0.0001, 0.9964, 0.9997], ["Ga", 0.163, 0.3252, 0.0012], ["Ga", 0.3323, 0.6641, 0.0027], ["Ga", 0.3315, 0.1615, 0.996], ["Ga", 0.5032, 0.4983, 0.9987], ["Ga", 0.6628, 0.8301, 0.0004], ["Ga", 0.5011, 0.9998, 0.0011], ["Ga", 0.6681, 0.3313, 0.0002], ["Ga", 0.8351, 0.6645, 0.0017], ["Ga", 0.8318, 0.162, 0.9965], ["N", 0.1647, 0.6648, 0.0141], ["N", 0.3332, 0.9988, 0.013], ["N", 0.1677, 0.1619, 0.0132], ["N", 0.3339, 0.4949, 0.0124], ["N", 0.4988, 0.8315, 0.0145], ["N", 0.4989, 0.3302, 0.0119], ["N", 0.6668, 0.6636, 0.013], ["N", 0.8325, 0.9976, 0.0124], ["N", 0.6696, 0.1651, 0.0127], ["N", 0.833, 0.4974, 0.0141], ["N", 0.0022, 0.832, 0.0132], ["N", 0.9967, 0.3259, 0.0134], ["Ga", 0.1663, 0.6672, 0.0541], ["Ga", 0.3332, 0.0004, 0.0532], ["Ga", 0.1675, 0.1655, 0.0532], ["Ga", 0.3338, 0.4989, 0.0535], ["Ga", 0.5003, 0.8337, 0.0542], ["Ga", 0.4991, 0.3323, 0.0527], ["Ga", 0.6663, 0.6661, 0.0536], ["Ga", 0.8337, 0.0005, 0.0529], ["Ga", 0.6679, 0.1666, 0.0532], ["Ga", 0.8329, 0.4994, 0.0541], ["Ga", 0.001, 0.8339, 0.0536], ["Ga", 0.9989, 0.3313, 0.0537], ["N", 0.0, 0.5, 0.0669], ["N", 0.1667, 0.8333, 0.0669], ["N", 0.0, 0.0, 0.0669], ["N", 0.1667, 0.3333, 0.0669], ["N", 0.3333, 0.6667, 0.0669], ["N", 0.3333, 0.1667, 0.0669], ["N", 0.5, 0.5, 0.0669], ["N", 0.6667, 0.8333, 0.0669], ["N", 0.5, 0.0, 0.0669], ["N", 0.6667, 0.3333, 0.0669], ["N", 0.8333, 0.6667, 0.0669], ["N", 0.8333, 0.1667, 0.0669], ["Ga", 0.0, 0.5, 0.1073], ["Ga", 0.1667, 0.8333, 0.1073], ["Ga", 0.0, 0.0, 0.1073], ["Ga", 0.1667, 0.3333, 0.1073], ["Ga", 0.3333, 0.6667, 0.1073], ["Ga", 0.3333, 0.1667, 0.1073], ["Ga", 0.5, 0.5, 0.1073], ["Ga", 0.6667, 0.8333, 0.1073], ["Ga", 0.5, 0.0, 0.1073], ["Ga", 0.6667, 0.3333, 0.1073], ["Ga", 0.8333, 0.6667, 0.1073], ["Ga", 0.8333, 0.1667, 0.1073], ["N", 0.1667, 0.6667, 0.1205], ["N", 0.3333, 1.0, 0.1205], ["N", 0.1667, 0.1667, 0.1205], ["N", 0.3333, 0.5, 0.1205], ["N", 0.5, 0.8333, 0.1205], ["N", 0.5, 0.3333, 0.1205], ["N", 0.6667, 0.6667, 0.1205], ["N", 0.8333, 1.0, 0.1205], ["N", 0.6667, 0.1667, 0.1205], ["N", 0.8333, 0.5, 0.1205], ["N", 0.0, 0.8333, 0.1205], ["N", 1.0, 0.3333, 0.1205], ["Ga", 0.1667, 0.6667, 0.161], ["Ga", 0.3333, 1.0, 0.161], ["Ga", 0.1667, 0.1667, 0.161], ["Ga", 0.3333, 0.5, 0.161], ["Ga", 0.5, 0.8333, 0.161], ["Ga", 0.5, 0.3333, 0.161], ["Ga", 0.6667, 0.6667, 0.161], ["Ga", 0.8333, 1.0, 0.161], ["Ga", 0.6667, 0.1667, 0.161], ["Ga", 0.8333, 0.5, 0.161], ["Ga", 0.0, 0.8333, 0.161], ["Ga", 1.0, 0.3333, 0.161], ["N", 0.0, 0.5, 0.1742], ["N", 0.1667, 0.8333, 0.1742], ["N", 0.0, 0.0, 0.1742], ["N", 0.1667, 0.3333, 0.1742], ["N", 0.3333, 0.6667, 0.1742], ["N", 0.3333, 0.1667, 0.1742], ["N", 0.5, 0.5, 0.1742], ["N", 0.6667, 0.8333, 0.1742], ["N", 0.5, 0.0, 0.1742], ["N", 0.6667, 0.3333, 0.1742], ["N", 0.8333, 0.6667, 0.1742], ["N", 0.8333, 0.1667, 0.1742], ["Ga", 0.0, 0.5, 0.2146], ["Ga", 0.1667, 0.8333, 0.2146], ["Ga", 0.0, 0.0, 0.2146], ["Ga", 0.1667, 0.3333, 0.2146], ["Ga", 0.3333, 0.6667, 0.2146], ["Ga", 0.3333, 0.1667, 0.2146], ["Ga", 0.5, 0.5, 0.2146], ["Ga", 0.6667, 0.8333, 0.2146], ["Ga", 0.5, 0.0, 0.2146], ["Ga", 0.6667, 0.3333, 0.2146], ["Ga", 0.8333, 0.6667, 0.2146], ["Ga", 0.8333, 0.1667, 0.2146], ["N", 0.1667, 0.6667, 0.2279], ["N", 0.3333, 1.0, 0.2279], ["N", 0.1667, 0.1667, 0.2279], ["N", 0.3333, 0.5, 0.2279], ["N", 0.5, 0.8333, 0.2279], ["N", 0.5, 0.3333, 0.2279], ["N", 0.6667, 0.6667, 0.2279], ["N", 0.8333, 1.0, 0.2279], ["N", 0.6667, 0.1667, 0.2279], ["N", 0.8333, 0.5, 0.2279], ["N", 0.0, 0.8333, 0.2279], ["N", 1.0, 0.3333, 0.2279], ["H", 0.3333, 1.0, 0.2489], ["H", 0.1667, 0.1667, 0.2489], ["H", 0.3333, 0.5, 0.2489], ["H", 0.5, 0.8333, 0.2489], ["H", 0.6667, 0.6667, 0.2489], ["H", 0.6667, 0.1667, 0.2489], ["H", 0.8333, 0.5, 0.2489], ["H", 0.0, 0.8333, 0.2489], ["H", 1.0, 0.3333, 0.2489], ["N", 0.4415, 0.6971, 0.7222], ["Dy", 0.6819, 0.4164, 0.7529], ["N", 0.2189, 0.8688, 0.803], ["O", 0.8573, 0.5866, 0.7783], ["O", 0.0208, 0.4985, 0.7149], ["O", 0.6384, 0.4858, 0.8316], ["N", 0.3525, 0.4743, 0.8483], ["O", 0.1891, 0.9028, 0.6172], ["Ga", 0.3242, 0.4828, 0.6346], ["O", 0.9501, 0.8897, 0.789], ["N", 0.6509, 0.4588, 0.7098], ["O", 0.2476, 0.9196, 0.8966], ["O", 0.6287, 0.685, 0.7968], ["Dy", 0.8322, 0.3423, 0.9356], ["Ga", 0.3208, 0.6152, 0.8344], ["Dy", 0.873, 0.0219, 0.8817], ["O", 0.7392, 0.2979, 0.6727], ["Dy", 0.1888, 0.7345, 0.6403], ["Dy", 0.8113, 0.7414, 0.8205], ["O", 0.8608, 0.9925, 0.6745], ["O", 0.6788, 0.3363, 0.9619], ["Ga", 0.0049, 0.6559, 0.9515], ["O", 0.1684, 0.4835, 0.9074], ["O", 0.8183, 0.6387, 0.6202], ["Dy", 0.4801, 0.5183, 0.7132], ["Dy", 0.0414, 0.7816, 0.7644], ["Dy", 0.5624, 0.451, 0.6532], ["O", 0.5, 0.9828, 0.963], ["O", 0.4882, 0.4969, 0.6167], ["N", 0.3315, 0.1508, 0.9574], ["O", 0.2406, 0.7843, 0.7497], ["Dy", 0.1703, 0.0042, 0.9318], ["Dy", 0.1771, 0.3389, 0.8798], ["Ga", 0.3091, 0.7795, 0.7854], ["O", 0.8875, 0.1043, 0.7948], ["Dy", 0.8555, 0.4539, 0.6352], ["O", 0.1127, 0.0072, 0.6722], ["N", 0.004, 0.2764, 0.6863], ["Dy", 0.6554, 0.8788, 0.6971], ["O", 0.0513, 0.5483, 0.6153], ["Dy", 0.5175, 0.4517, 0.8727], ["N", 0.2685, 0.7256, 0.855], ["Dy", 0.4509, 0.4756, 0.8045], ["O", 0.4091, 0.8092, 0.9155], ["Dy", 0.4362, 0.9444, 0.8748], ["O", 0.3671, 0.376, 0.9066], ["O", 0.9663, 0.5896, 0.9146], ["Ga", 0.1385, 0.7571, 0.8341], ["Dy", 0.1989, 0.4649, 0.6991], ["O", 0.8974, 0.9271, 0.8444], ["Dy", 0.669, 0.0996, 0.756], ["O", 0.7295, 0.2551, 0.7939], ["Dy", 0.8434, 0.8234, 0.645], ["Ga", 0.3636, 0.8177, 0.7188], ["O", 0.9976, 0.0117, 0.6193], ["Dy", 0.0405, 0.1118, 0.7047], ["O", 0.0673, 0.0801, 0.7495], ["O", 0.007, 0.001, 0.9612], ["O", 0.6415, 0.8109, 0.963], ["N", 0.9505, 0.6565, 0.8408], ["Dy", 0.3013, 0.2186, 0.7531], ["Ga", 0.9992, 0.1526, 0.9463], ["O", 0.4437, 0.1959, 0.6602], ["O", 0.4885, 0.4454, 0.7599], ["Dy", 0.5042, 0.3192, 0.937], ["Dy", 0.778, 0.1545, 0.828], ["O", 0.6929, 0.6179, 0.8928], ["Dy", 0.5275, 0.1917, 0.7037], ["O", 0.2498, 0.335, 0.7228], ["O", 0.7495, 0.2765, 0.7288], ["N", 0.82, 0.2221, 0.6195], ["O", 0.5272, 0.9996, 0.7181], ["Ga", 0.7931, 0.6511, 0.702], ["Dy", 0.5448, 0.7614, 0.7664], ["N", 0.98, 0.7693, 0.7173], ["O", 0.8529, 0.6682, 0.9627], ["Dy", 0.8094, 0.4557, 0.8158], ["O", 0.5033, 0.9354, 0.7826], ["Dy", 0.6499, 0.9671, 0.9334], ["N", 0.1841, 0.3023, 0.6215], ["N", 0.3429, 0.6324, 0.7961], ["N", 0.6823, 0.6898, 0.679], ["O", 0.6349, 0.3357, 0.6181], ["Ga", 0.8757, 0.3279, 0.6996], ["Dy", 0.9613, 0.1779, 0.6426], ["Ga", 0.8916, 0.9904, 0.7652], ["O", 0.2959, 0.2097, 0.8009], ["O", 0.0606, 0.145, 0.9097], ["N", 0.3736, 0.4612, 0.6712], ["O", 0.4755, 0.9584, 0.6137], ["Dy", 0.7102, 0.699, 0.9371], ["O", 0.9804, 0.623, 0.6642], ["Dy", 0.432, 0.0908, 0.8027], ["O", 0.1508, 0.3133, 0.9626], ["Ga", 0.6636, 0.2191, 0.874], ["Ga", 0.343, 0.8283, 0.9506], ["N", 0.345, 0.6634, 0.623], ["Ga", 0.1753, 0.9281, 0.6985], ["Dy", 0.231, 0.1104, 0.6365], ["O", 0.8299, 0.35, 0.8525], ["O", 0.511, 0.5058, 0.9586], ["N", 0.648, 0.3393, 0.899], ["Dy", 0.832, 0.5421, 0.8799], ["O", 0.5657, 0.9346, 0.6625], ["N", 0.7394, 0.941, 0.743], ["Dy", 0.6058, 0.1365, 0.6401], ["O", 0.5015, 0.1966, 0.7589], ["O", 0.3218, 0.6617, 0.9645], ["Dy", 0.1878, 0.6861, 0.8986], ["O", 0.0073, 0.2045, 0.85], ["Ga", 0.5178, 0.8254, 0.6314], ["Dy", 0.0555, 0.0935, 0.8169], ["O", 0.7794, 0.8882, 0.9154], ["N", 0.8369, 0.1603, 0.9558], ["O", 0.6815, 0.8383, 0.618], ["N", 0.5406, 0.1133, 0.8429], ["N", 0.1706, 0.8219, 0.9581], ["O", 0.294, 0.0886, 0.717], ["N", 0.693, 0.0703, 0.8875], ["Dy", 0.3082, 0.4877, 0.941], ["O", 0.9898, 0.4924, 0.9641], ["Ga", 0.0508, 0.6598, 0.6999], ["N", 0.2392, 0.8001, 0.689]]}, "structure_after_r2scan": {"lattice_angstrom": [[9.567, 5.524, 0.0], [-9.567, 5.524, 0.0], [0.0, 0.0, 48.404]], "sites_fractional": [["Ga", 0.0121, 0.5079, 0.5788], ["Ga", 0.1672, 0.8452, 0.5803], ["Ga", 0.9944, 0.0007, 0.5812], ["Ga", 0.1664, 0.3298, 0.5833], ["Ga", 0.3337, 0.667, 0.5824], ["Ga", 0.3353, 0.1711, 0.5697], ["Ga", 0.4982, 0.5045, 0.58], ["Ga", 0.6707, 0.8364, 0.5794], ["Ga", 0.4988, 0.9954, 0.5768], ["Ga", 0.6616, 0.333, 0.5803], ["Ga", 0.8297, 0.6618, 0.5824], ["Ga", 0.8306, 0.1799, 0.5829], ["N", 0.1752, 0.6809, 0.5667], ["N", 0.3345, 0.0029, 0.5648], ["N", 0.1632, 0.1633, 0.5662], ["N", 0.3289, 0.4993, 0.5672], ["N", 0.5009, 0.8285, 0.5659], ["N", 0.5012, 0.3401, 0.5653], ["N", 0.6686, 0.6676, 0.5669], ["N", 0.8335, 0.0091, 0.5675], ["N", 0.6618, 0.1683, 0.566], ["N", 0.8347, 0.4986, 0.5677], ["N", 0.9946, 0.833, 0.5678], ["N", 0.0048, 0.3368, 0.567], ["Ga", 0.1689, 0.6688, 0.5265], ["Ga", 0.3332, 0.9977, 0.5245], ["Ga", 0.1628, 0.1665, 0.5254], ["Ga", 0.3318, 0.4999, 0.527], ["Ga", 0.4997, 0.8308, 0.526], ["Ga", 0.5034, 0.3372, 0.5248], ["Ga", 0.6676, 0.6672, 0.5266], ["Ga", 0.833, 0.002, 0.527], ["Ga", 0.6674, 0.1675, 0.5262], ["Ga", 0.834, 0.5004, 0.5269], ["Ga", 0.9985, 0.8328, 0.527], ["Ga", 0.0005, 0.3332, 0.527], ["N", 0.0, 0.5, 0.5128], ["N", 0.1667, 0.8333, 0.5128], ["N", 0.0, 0.0, 0.5128], ["N", 0.1667, 0.3333, 0.5128], ["N", 0.3333, 0.6667, 0.5128], ["N", 0.3333, 0.1667, 0.5128], ["N", 0.5, 0.5, 0.5128], ["N", 0.6667, 0.8333, 0.5128], ["N", 0.5, 0.0, 0.5128], ["N", 0.6667, 0.3333, 0.5128], ["N", 0.8333, 0.6667, 0.5128], ["N", 0.8333, 0.1667, 0.5128], ["Ga", 0.0, 0.5, 0.4723], ["Ga", 0.1667, 0.8333, 0.4723], ["Ga", 0.0, 0.0, 0.4723], ["Ga", 0.1667, 0.3333, 0.4723], ["Ga", 0.3333, 0.6667, 0.4723], ["Ga", 0.3333, 0.1667, 0.4723], ["Ga", 0.5, 0.5, 0.4723], ["Ga", 0.6667, 0.8333, 0.4723], ["Ga", 0.5, 0.0, 0.4723], ["Ga", 0.6667, 0.3333, 0.4723], ["Ga", 0.8333, 0.6667, 0.4723], ["Ga", 0.8333, 0.1667, 0.4723], ["N", 0.1667, 0.6667, 0.4591], ["N", 0.3333, 1.0, 0.4591], ["N", 0.1667, 0.1667, 0.4591], ["N", 0.3333, 0.5, 0.4591], ["N", 0.5, 0.8333, 0.4591], ["N", 0.5, 0.3333, 0.4591], ["N", 0.6667, 0.6667, 0.4591], ["N", 0.8333, 1.0, 0.4591], ["N", 0.6667, 0.1667, 0.4591], ["N", 0.8333, 0.5, 0.4591], ["N", 0.0, 0.8333, 0.4591], ["N", 1.0, 0.3333, 0.4591], ["Ga", 0.1667, 0.6667, 0.4187], ["Ga", 0.3333, 1.0, 0.4187], ["Ga", 0.1667, 0.1667, 0.4187], ["Ga", 0.3333, 0.5, 0.4187], ["Ga", 0.5, 0.8333, 0.4187], ["Ga", 0.5, 0.3333, 0.4187], ["Ga", 0.6667, 0.6667, 0.4187], ["Ga", 0.8333, 1.0, 0.4187], ["Ga", 0.6667, 0.1667, 0.4187], ["Ga", 0.8333, 0.5, 0.4187], ["Ga", 0.0, 0.8333, 0.4187], ["Ga", 1.0, 0.3333, 0.4187], ["N", 0.0, 0.5, 0.4055], ["N", 0.1667, 0.8333, 0.4055], ["N", 0.0, 0.0, 0.4055], ["N", 0.1667, 0.3333, 0.4055], ["N", 0.3333, 0.6667, 0.4055], ["N", 0.3333, 0.1667, 0.4055], ["N", 0.5, 0.5, 0.4055], ["N", 0.6667, 0.8333, 0.4055], ["N", 0.5, 0.0, 0.4055], ["N", 0.6667, 0.3333, 0.4055], ["N", 0.8333, 0.6667, 0.4055], ["N", 0.8333, 0.1667, 0.4055], ["Ga", 0.0, 0.5, 0.365], ["Ga", 0.1667, 0.8333, 0.365], ["Ga", 0.0, 0.0, 0.365], ["Ga", 0.1667, 0.3333, 0.365], ["Ga", 0.3333, 0.6667, 0.365], ["Ga", 0.3333, 0.1667, 0.365], ["Ga", 0.5, 0.5, 0.365], ["Ga", 0.6667, 0.8333, 0.365], ["Ga", 0.5, 0.0, 0.365], ["Ga", 0.6667, 0.3333, 0.365], ["Ga", 0.8333, 0.6667, 0.365], ["Ga", 0.8333, 0.1667, 0.365], ["N", 0.1667, 0.6667, 0.3518], ["N", 0.3333, 1.0, 0.3518], ["N", 0.1667, 0.1667, 0.3518], ["N", 0.3333, 0.5, 0.3518], ["N", 0.5, 0.8333, 0.3518], ["N", 0.5, 0.3333, 0.3518], ["N", 0.6667, 0.6667, 0.3518], ["N", 0.8333, 1.0, 0.3518], ["N", 0.6667, 0.1667, 0.3518], ["N", 0.8333, 0.5, 0.3518], ["N", 0.0, 0.8333, 0.3518], ["N", 1.0, 0.3333, 0.3518], ["H", 0.3333, 1.0, 0.3307], ["H", 0.1667, 0.1667, 0.3307], ["H", 0.3333, 0.5, 0.3307], ["H", 0.5, 0.8333, 0.3307], ["H", 0.6667, 0.6667, 0.3307], ["H", 0.6667, 0.1667, 0.3307], ["H", 0.8333, 0.5, 0.3307], ["H", 0.0, 0.8333, 0.3307], ["H", 1.0, 0.3333, 0.3307], ["Ga", 0.0007, 0.4966, 0.0026], ["Ga", 0.1701, 0.8348, 0.9995], ["Ga", 0.0001, 0.9961, 0.9997], ["Ga", 0.1616, 0.3244, 0.0012], ["Ga", 0.3321, 0.6637, 0.0015], ["Ga", 0.3334, 0.1625, 0.9959], ["Ga", 0.5025, 0.4977, 0.9987], ["Ga", 0.6625, 0.8299, 0.9994], ["Ga", 0.5017, 0.9998, 0.001], ["Ga", 0.6684, 0.3328, 0.001], ["Ga", 0.8346, 0.665, 0.0015], ["Ga", 0.8302, 0.1612, 0.9962], ["N", 0.167, 0.6664, 0.014], ["N", 0.3345, 0.9997, 0.0131], ["N", 0.1678, 0.1618, 0.0131], ["N", 0.3331, 0.4949, 0.012], ["N", 0.4986, 0.8303, 0.014], ["N", 0.4991, 0.3312, 0.0123], ["N", 0.6663, 0.664, 0.0127], ["N", 0.8319, 0.997, 0.0121], ["N", 0.6696, 0.1655, 0.0128], ["N", 0.834, 0.4994, 0.0144], ["N", 0.0022, 0.832, 0.0132], ["N", 0.9957, 0.3264, 0.0132], ["Ga", 0.1669, 0.6675, 0.054], ["Ga", 0.3334, 0.0006, 0.0532], ["Ga", 0.1676, 0.1655, 0.0531], ["Ga", 0.3336, 0.4991, 0.0533], ["Ga", 0.5002, 0.8334, 0.0539], ["Ga", 0.4989, 0.3324, 0.0528], ["Ga", 0.6662, 0.6663, 0.0534], ["Ga", 0.8333, 0.0003, 0.0527], ["Ga", 0.6679, 0.1665, 0.0533], ["Ga", 0.833, 0.4999, 0.0542], ["Ga", 0.0009, 0.8338, 0.0536], ["Ga", 0.9986, 0.3313, 0.0535], ["N", 0.0, 0.5, 0.0669], ["N", 0.1667, 0.8333, 0.0669], ["N", 0.0, 0.0, 0.0669], ["N", 0.1667, 0.3333, 0.0669], ["N", 0.3333, 0.6667, 0.0669], ["N", 0.3333, 0.1667, 0.0669], ["N", 0.5, 0.5, 0.0669], ["N", 0.6667, 0.8333, 0.0669], ["N", 0.5, 0.0, 0.0669], ["N", 0.6667, 0.3333, 0.0669], ["N", 0.8333, 0.6667, 0.0669], ["N", 0.8333, 0.1667, 0.0669], ["Ga", 0.0, 0.5, 0.1073], ["Ga", 0.1667, 0.8333, 0.1073], ["Ga", 0.0, 0.0, 0.1073], ["Ga", 0.1667, 0.3333, 0.1073], ["Ga", 0.3333, 0.6667, 0.1073], ["Ga", 0.3333, 0.1667, 0.1073], ["Ga", 0.5, 0.5, 0.1073], ["Ga", 0.6667, 0.8333, 0.1073], ["Ga", 0.5, 0.0, 0.1073], ["Ga", 0.6667, 0.3333, 0.1073], ["Ga", 0.8333, 0.6667, 0.1073], ["Ga", 0.8333, 0.1667, 0.1073], ["N", 0.1667, 0.6667, 0.1205], ["N", 0.3333, 1.0, 0.1205], ["N", 0.1667, 0.1667, 0.1205], ["N", 0.3333, 0.5, 0.1205], ["N", 0.5, 0.8333, 0.1205], ["N", 0.5, 0.3333, 0.1205], ["N", 0.6667, 0.6667, 0.1205], ["N", 0.8333, 1.0, 0.1205], ["N", 0.6667, 0.1667, 0.1205], ["N", 0.8333, 0.5, 0.1205], ["N", 0.0, 0.8333, 0.1205], ["N", 1.0, 0.3333, 0.1205], ["Ga", 0.1667, 0.6667, 0.161], ["Ga", 0.3333, 1.0, 0.161], ["Ga", 0.1667, 0.1667, 0.161], ["Ga", 0.3333, 0.5, 0.161], ["Ga", 0.5, 0.8333, 0.161], ["Ga", 0.5, 0.3333, 0.161], ["Ga", 0.6667, 0.6667, 0.161], ["Ga", 0.8333, 1.0, 0.161], ["Ga", 0.6667, 0.1667, 0.161], ["Ga", 0.8333, 0.5, 0.161], ["Ga", 0.0, 0.8333, 0.161], ["Ga", 1.0, 0.3333, 0.161], ["N", 0.0, 0.5, 0.1742], ["N", 0.1667, 0.8333, 0.1742], ["N", 0.0, 0.0, 0.1742], ["N", 0.1667, 0.3333, 0.1742], ["N", 0.3333, 0.6667, 0.1742], ["N", 0.3333, 0.1667, 0.1742], ["N", 0.5, 0.5, 0.1742], ["N", 0.6667, 0.8333, 0.1742], ["N", 0.5, 0.0, 0.1742], ["N", 0.6667, 0.3333, 0.1742], ["N", 0.8333, 0.6667, 0.1742], ["N", 0.8333, 0.1667, 0.1742], ["Ga", 0.0, 0.5, 0.2146], ["Ga", 0.1667, 0.8333, 0.2146], ["Ga", 0.0, 0.0, 0.2146], ["Ga", 0.1667, 0.3333, 0.2146], ["Ga", 0.3333, 0.6667, 0.2146], ["Ga", 0.3333, 0.1667, 0.2146], ["Ga", 0.5, 0.5, 0.2146], ["Ga", 0.6667, 0.8333, 0.2146], ["Ga", 0.5, 0.0, 0.2146], ["Ga", 0.6667, 0.3333, 0.2146], ["Ga", 0.8333, 0.6667, 0.2146], ["Ga", 0.8333, 0.1667, 0.2146], ["N", 0.1667, 0.6667, 0.2279], ["N", 0.3333, 1.0, 0.2279], ["N", 0.1667, 0.1667, 0.2279], ["N", 0.3333, 0.5, 0.2279], ["N", 0.5, 0.8333, 0.2279], ["N", 0.5, 0.3333, 0.2279], ["N", 0.6667, 0.6667, 0.2279], ["N", 0.8333, 1.0, 0.2279], ["N", 0.6667, 0.1667, 0.2279], ["N", 0.8333, 0.5, 0.2279], ["N", 0.0, 0.8333, 0.2279], ["N", 1.0, 0.3333, 0.2279], ["H", 0.3333, 1.0, 0.2489], ["H", 0.1667, 0.1667, 0.2489], ["H", 0.3333, 0.5, 0.2489], ["H", 0.5, 0.8333, 0.2489], ["H", 0.6667, 0.6667, 0.2489], ["H", 0.6667, 0.1667, 0.2489], ["H", 0.8333, 0.5, 0.2489], ["H", 0.0, 0.8333, 0.2489], ["H", 1.0, 0.3333, 0.2489], ["N", 0.44, 0.7033, 0.7228], ["Dy", 0.6779, 0.4267, 0.753], ["N", 0.2194, 0.8827, 0.8058], ["O", 0.8588, 0.5909, 0.7791], ["O", 0.0184, 0.5021, 0.7167], ["O", 0.6348, 0.4858, 0.8288], ["N", 0.3535, 0.4696, 0.8486], ["O", 0.1884, 0.9029, 0.6178], ["Ga", 0.3205, 0.4834, 0.6351], ["O", 0.9482, 0.89, 0.7887], ["N", 0.6488, 0.4647, 0.7099], ["O", 0.2344, 0.9151, 0.8971], ["O", 0.6275, 0.6925, 0.7962], ["Dy", 0.8358, 0.3467, 0.9372], ["Ga", 0.318, 0.6126, 0.8362], ["Dy", 0.8712, 0.0099, 0.8804], ["O", 0.735, 0.3007, 0.6737], ["Dy", 0.1857, 0.7347, 0.6414], ["Dy", 0.8092, 0.7349, 0.8192], ["O", 0.8587, 0.9956, 0.6753], ["O", 0.682, 0.3433, 0.9632], ["Ga", 0.0053, 0.6634, 0.9514], ["O", 0.1729, 0.483, 0.9072], ["O", 0.8177, 0.6421, 0.6207], ["Dy", 0.4773, 0.5255, 0.7137], ["Dy", 0.0412, 0.7858, 0.7645], ["Dy", 0.556, 0.451, 0.6547], ["O", 0.5023, 0.9804, 0.9631], ["O", 0.4863, 0.4982, 0.6174], ["N", 0.3382, 0.1572, 0.9574], ["O", 0.2425, 0.7916, 0.7519], ["Dy", 0.1732, 0.011, 0.9321], ["Dy", 0.1786, 0.335, 0.8801], ["Ga", 0.3097, 0.7924, 0.7883], ["O", 0.908, 0.1156, 0.7957], ["Dy", 0.8512, 0.4561, 0.636], ["O", 0.1153, 0.0182, 0.6736], ["N", 0.0014, 0.2837, 0.6862], ["Dy", 0.6532, 0.8854, 0.6983], ["O", 0.0466, 0.5514, 0.6157], ["Dy", 0.4995, 0.4015, 0.8682], ["N", 0.2648, 0.7266, 0.8557], ["Dy", 0.4486, 0.4866, 0.8037], ["O", 0.4102, 0.8239, 0.9147], ["Dy", 0.4193, 0.952, 0.8733], ["O", 0.3597, 0.353, 0.9053], ["O", 0.9675, 0.5972, 0.9147], ["Ga", 0.131, 0.7566, 0.835], ["Dy", 0.1964, 0.4701, 0.7003], ["O", 0.9019, 0.9192, 0.8441], ["Dy", 0.665, 0.1077, 0.7583], ["O", 0.7114, 0.2353, 0.799], ["Dy", 0.8326, 0.8246, 0.6451], ["Ga", 0.3616, 0.8234, 0.7202], ["O", 0.995, 0.0112, 0.6197], ["Dy", 0.0398, 0.1188, 0.7052], ["O", 0.0672, 0.077, 0.7489], ["O", 0.0072, 0.0001, 0.9612], ["O", 0.6414, 0.8102, 0.9618], ["N", 0.9439, 0.6484, 0.8417], ["Dy", 0.3011, 0.2221, 0.7533], ["Ga", 0.9936, 0.1484, 0.9463], ["O", 0.4422, 0.1985, 0.6606], ["O", 0.4843, 0.4508, 0.7593], ["Dy", 0.5123, 0.3225, 0.9362], ["Dy", 0.8067, 0.1596, 0.8308], ["O", 0.6629, 0.5737, 0.8939], ["Dy", 0.5287, 0.1958, 0.7048], ["O", 0.243, 0.338, 0.7236], ["O", 0.7469, 0.2834, 0.7302], ["N", 0.8187, 0.2229, 0.6202], ["O", 0.5264, 0.0049, 0.7195], ["Ga", 0.7909, 0.6562, 0.7025], ["Dy", 0.5397, 0.7709, 0.7672], ["N", 0.9787, 0.7731, 0.7177], ["O", 0.8502, 0.6711, 0.9626], ["Dy", 0.8036, 0.4495, 0.8159], ["O", 0.5013, 0.9428, 0.7851], ["Dy", 0.6448, 0.9603, 0.9321], ["N", 0.182, 0.3027, 0.6217], ["N", 0.3415, 0.6405, 0.7979], ["N", 0.6771, 0.6932, 0.6798], ["O", 0.6327, 0.3356, 0.6182], ["Ga", 0.8732, 0.3337, 0.7008], ["Dy", 0.961, 0.1804, 0.6434], ["Ga", 0.8935, 0.9975, 0.7657], ["O", 0.2952, 0.213, 0.8003], ["O", 0.0515, 0.1403, 0.9098], ["N", 0.3671, 0.4618, 0.6718], ["O", 0.4772, 0.9632, 0.6139], ["Dy", 0.7016, 0.6876, 0.9358], ["O", 0.9793, 0.6209, 0.6652], ["Dy", 0.436, 0.1121, 0.8055], ["O", 0.145, 0.3111, 0.9625], ["Ga", 0.6615, 0.2147, 0.8741], ["Ga", 0.3424, 0.8299, 0.9504], ["N", 0.3413, 0.6646, 0.6231], ["Ga", 0.1732, 0.9326, 0.6998], ["Dy", 0.2291, 0.1101, 0.6374], ["O", 0.8282, 0.3487, 0.8531], ["O", 0.5089, 0.5032, 0.9585], ["N", 0.6736, 0.3247, 0.9042], ["Dy", 0.8262, 0.5328, 0.8809], ["O", 0.5619, 0.9359, 0.6632], ["N", 0.7379, 0.9498, 0.7446], ["Dy", 0.6037, 0.1393, 0.6412], ["O", 0.5054, 0.2079, 0.7599], ["O", 0.3224, 0.6596, 0.9629], ["Dy", 0.1881, 0.6858, 0.8991], ["O", 0.0131, 0.1988, 0.85], ["Ga", 0.5127, 0.8277, 0.6319], ["Dy", 0.0651, 0.0852, 0.8169], ["O", 0.7643, 0.8724, 0.913], ["N", 0.8299, 0.1531, 0.9553], ["O", 0.6758, 0.8384, 0.6182], ["N", 0.4952, 0.1606, 0.8512], ["N", 0.1725, 0.8275, 0.9586], ["O", 0.2984, 0.0923, 0.7179], ["N", 0.6874, 0.0532, 0.8762], ["Dy", 0.306, 0.4784, 0.9406], ["O", 0.9948, 0.5026, 0.9646], ["Ga", 0.0489, 0.6622, 0.7009], ["N", 0.237, 0.8042, 0.6902]]}, "definitions": "The barrier for holes is the channel's valence edge less the insulator's, and that for electrons is the insulator's conduction edge less the channel's. By our own rule, the glass's valence edge passes over one filled level for every 20 anions, which in oxides usually puts it 0.2 to 0.7 eV under the highest, and with nitrogen can put it further. Its conduction edge passes over up to as many empty levels that are spread over fewer than ten atoms.", "run_times": ["r²SCAN and HSE06 on the channel's crystal in our DFT code (4 atoms): 11 s on 16 vCPUs (Intel Xeon).", "melt, quench and vibrations of the glass with PET-MAD, 6 runs (106 atoms): 939 to 1,050 s each on 4 vCPUs (Intel Xeon).", "r²SCAN relaxation of the glass in our DFT code, 6 runs (106 atoms): 121 to 593 s each on 16 vCPUs (AMD EPYC, Intel Xeon).", "levels of the glass in our DFT code, once with HSE06 and twice with dielectric-dependent PBE0, 6 runs (106 atoms): 275 to 539 s each on 16 vCPUs (AMD EPYC).", "melt and quench of the insulator on the channel with PET-MAD, 10 runs (291 atoms): 633 to 2,112 s each on 16 vCPUs (AMD EPYC, Intel Xeon).", "r²SCAN relaxation of the stack in our DFT code, 10 runs (381 atoms): 438 to 1,362 s each on 16 vCPUs (AMD EPYC, Intel Xeon)."]}